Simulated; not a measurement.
{"formula": "C20H24N8O6S6", "space_group": "P-1", "property": "refractive index and optical absorption", "method": {"name": "r²SCAN+rVV10 by independent particles, moved to HSE06's gap, without excitons, local fields, phonons or spin–orbit coupling", "program": "dft", "known_error": "In our tests on three crystals of molecules or rare-gas atoms the refractive index was 6 to 9% too high, partly because their relaxed cells are denser than the measured ones."}, "notes": ["The onsets rest on HSE06's gap, which is too narrow in such crystals, and leave out excitons, which lower a real edge and so take back much of that error, or reverse it. In our two tests, that gap lay 0.3 and 0.4 eV above the measured edge of absorption.", "Coordinates of k are in the reciprocal axes of the conventional cell."], "caution": "Some of these results are doubtful; see the notes after them.", "values": {"refractive_index_at_long_wavelengths": 2.04, "electronic_permittivity": 4.14, "refractive_index_at_589_nm": 2.0, "refractive_index_at_589_nm_by_polarisation": {"at 18° from b": 1.49, "at 21° from a": 2.03, "at 22° from c": 2.37}, "birefringence_at_long_wavelengths": 0.384, "birefringence_at_589_nm": 0.873, "abbe_number": null, "onset_of_direct_absorption_at_1_per_μm_eV": 0.87, "onset_above_band_gap_eV": 0.02, "onset_of_direct_absorption_at_10_per_μm_eV": 2.95, "direct_absorption_at_589_nm_per_μm": 0, "efficiency_of_an_ideal_solar_cell_0.5_μm_thick_by_direct_absorption_percent": 13.2}, "structure": {"cell": {"a": 6.271, "b": 7.111, "c": 15.048, "alpha": 90.41, "beta": 95.88, "gamma": 97.77}, "sites": [["C", "2i", 0.0431, 0.0372, 0.0406], ["C", "2i", 0.0538, 0.7013, 0.2413], ["C", "2i", 0.0783, 0.6401, 0.1561], ["C", "2i", 0.1019, 0.1919, 0.1977], ["C", "2i", 0.1045, 0.4222, 0.904], ["C", "2i", 0.1542, 0.3008, 0.7328], ["C", "2i", 0.3007, 0.1759, 0.1761], ["C", "2i", 0.3117, 0.4188, 0.878], ["C", "2i", 0.3363, 0.3599, 0.7921], ["C", "2i", 0.4486, 0.2506, 0.4096], ["H", "2i", 0.0672, 0.2546, 0.2594], ["H", "2i", 0.1947, 0.7507, 0.2877], ["H", "2i", 0.1935, 0.3727, 0.4427], ["H", "2i", 0.192, 0.0413, 0.407], ["H", "2i", 0.2363, 0.6402, 0.1334], ["H", "2i", 0.2525, 0.8219, 0.6009], ["H", "2i", 0.2585, 0.581, 0.5833], ["H", "2i", 0.4045, 0.527, 0.4066], ["H", "2i", 0.4496, 0.2239, 0.2177], ["H", "2i", 0.4467, 0.9646, 0.4113], ["H", "2i", 0.4519, 0.4665, 0.9251], ["H", "2i", 0.4952, 0.3596, 0.7702], ["O", "2i", 0.0626, 0.3321, 0.5623], ["O", "2i", 0.0966, 0.0165, 0.6193], ["O", "2i", 0.418, 0.2478, 0.616], ["N", "2i", 0.0943, 0.4899, 0.991], ["N", "2i", 0.3278, 0.3922, 0.4099], ["N", "2i", 0.3405, 0.7119, 0.599], ["N", "2i", 0.3565, 0.0725, 0.4146], ["S", "2i", 0.1151, 0.8954, 0.8785], ["S", "2i", 0.1848, 0.2188, 0.6247], ["S", "2i", 0.3211, 0.0679, 0.0743]], "relaxed_in": "r²SCAN+rVV10", "starting_structure": "a measured one from the Crystallography Open Database"}, "ground_state": {"method": "r²SCAN+rVV10", "program": "dft", "energy_above_hull_meV_per_atom": 206, "magnetic_order": "none"}, "notes_on_the_results": {"notes": ["Every transition is moved up by 0.48 eV, which makes the least direct gap 0.87 eV, as in HSE06. The band gap in HSE06 is 0.84 eV, and without phonons nothing is absorbed between the two.", "The transition across r²SCAN+rVV10's least direct gap, at the zone-boundary point k = (0.5, 0, −0.5), is weak: its Kane energy 2|p|²/m is 0.08 eV, as a mean over polarisations. The first transition at that point whose mean Kane energy is 1 eV or more lies 2.28 eV higher.", "Some polarisation reaches 1 per μm at 0.87 eV, but from 1.52 to 2.54 eV none does, and only at 3.12 eV do they all. The first polarisation lies nearly perpendicular to the ac plane and the last at 21° from b, 25° apart. In between, the strongest absorption falls back to 0.00 per μm, at 1.69 eV.", "Up to 8 eV, the mean ε₂, smoothed by 0.1 eV, has peaks of 1.8 at 1.1 eV, 4.5 at 3.1 eV, 3.0 at 5.9 eV and 2.7 at 7.1 eV.", "The mean index rises by 0.2841 from 656 to 486 nm, for an Abbe number of 3.5, which doesn't count, since the crystal absorbs at or near those wavelengths.", "Sunlight (AM1.5G) offers 52.4 mA/cm² above the band gap of 0.84 eV, of which a film 500 nm thick on a mirror, with no reflection at its front, absorbs 26.5. With only the radiative loss of a perfect absorber with that gap, a film's efficiency would be 13.2%. That is as uncertain as the absorption near the edge.", "The shift exceeds the gap that it corrects, so the strength of the absorption near the edge is uncertain. Local fields, which are strong in a molecule or a molecular ion, would lower the index most along its bonds, and can halve the birefringence, though they hardly changed a carbonate's.", "A weaker band lies below the main absorption, and the onset at 1 per μm may be either's.", "The remaining notes are on the crystal's structure and ground state.", "In r²SCAN+rVV10, a gap as narrow as this crystal's is often half the real one, or less."]}, "run_times": {"this_property": ["HSE06 single point with band energies (64 atoms, 16 k-points, bands at 4 k-points): 41 s on 32 vCPUs (Intel Xeon).", "r²SCAN+rVV10 single point with independent-particle optics (64 atoms, 60 k-points, 30-point k-mesh for the optics, 266 bands, k·p interpolation between the k-points): 41 s on 16 vCPUs (AMD EPYC).", "r²SCAN+rVV10 single point with independent-particle optics (64 atoms, 60 k-points, 1 k-point for the optics, 71 empty bands): 31 s on 16 vCPUs (AMD EPYC).", "Together these used 41 vCPU-minutes."]}}